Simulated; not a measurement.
{"formula": "Mg2SnSiAs4", "space_group": "I-4", "property": "doping limits", "method": {"name": "r²SCAN+rVV10 supercells of the charged native defects, at one k-point, corrected for their size, and set against HSE06's band edges", "program": "VASP 6.6.1, with our DFT code for the band edges and the permittivity, and pydefect 0.10.1 for the correction", "known_error": "Where two crystals' limits differed by 0.75 eV or more, the one with the lower value had reached the higher measured carrier density in 26 of 26 p-type pairs, mostly against three oxides, and 36 of 47 n-type ones, and in wide gaps the limits can be too hopeful by 0.7 eV or more."}, "notes": ["A limit is the Fermi level at which the first of these native defects costs nothing, and says nothing of whether a dopant dissolves or is shallow.", "The remaining notes are on the crystal's structure and ground state.", "The gap in r²SCAN+rVV10 is typically 20 to 30% too narrow, by our tests."], "caution": "Some of these results are doubtful; see the notes after them.", "structure": {"cell": {"a": 5.979, "c": 11.294}, "sites": [["Mg", "2a", 0, 0, 0], ["Mg", "2c", 0, 0.5, 0.25], ["Sn", "2b", 0, 0, 0.5], ["Si", "2d", 0, 0.5, 0.75], ["As", "8g", 0.2297, 0.268, 0.8665]], "relaxed_in": "r²SCAN+rVV10", "starting_structure": "a calculated one from the Open Quantum Materials Database"}, "values": {"host_band_gap_eV": 1.89, "p_type_limit_above_valence_band_eV": 0.44, "n_type_limit_below_conduction_band_eV": 0.25, "growth_for_these_limits": "the best for each doping"}, "ground_state": {"method": "r²SCAN+rVV10", "program": "our DFT code", "energy_above_hull_meV_per_atom": 3, "magnetic_order": "none"}, "notes_on_the_results": {"notes": ["The limits are from vacancies of Mg, Sn, Si and As; the vacancy of a whole SiAs₄ ion; interstitial Mg, Sn, Si and As; the antisites As on Mg, As on Si, As on Sn, Mg on As, Si on Mg, Sn on Mg, Mg on Si, Mg on Sn, Si on As, Sn on As and Sn on Si. Net charges are in brackets, with any spin. With its electrons paired, each is taken at its usual charges, or, if it has none, at growing charges of both signs, up to one that is too great for it, and beyond 4 only as far as its ions' full charges lead. Unpaired electrons are tried where one of those states has a level for them. A listed state needn't be the defect's stable one anywhere in the gap, and at a high charge may include carriers that the host traps beside it. No molecular ion was calculated as an interstitial. The supercell has 48 atoms, and its images lie 11.0 Å apart. There, at one mean-value k-point, away from Γ, VASP relaxed 90 defect structures with PBEsol, and then, with r²SCAN+rVV10, each defect's best at each charge that it held. A relaxation stops, often at its first step in the second functional, once it is predicted to gain under 4 meV more in the first or 8 meV in the second, and that gain is counted. One that runs out of steps may have up to 50 meV left. The size correction (after Kumagai and Oba) uses a static permittivity of 11.3 to 11.8 by axis.", "Aligned by the mean electrostatic potential, HSE06's valence-band top lies 0.19 eV below r²SCAN+rVV10's, and its conduction-band bottom 0.12 eV above r²SCAN+rVV10's, whose gap is 1.58 eV with the supercell's settings. These values leave out spin–orbit coupling, which narrows the ground state's gap by 0.06 eV. The chemical potentials are bounded by the crystal's competing phases, calculated in our DFT code with r²SCAN+rVV10 at 0 K. Any lower form of its own formula is ignored. These energies put the crystal 3 meV per atom above its competing phases of other formulas, which is within the functional's error, so it is taken as level with them, which narrows the chemical potentials' range or fixes them.", "p-type limit: 0.44 eV, counted from the valence-band top into the gap. With the Fermi level there, Sn on Mg (2+) costs nothing. This is with chemical potentials, counted from the elements at 0 K, of −1.26 eV for Mg, −0.22 eV for Sn, −0.26 eV for Si and −0.06 eV for As, in equilibrium with solid MgSiAs₂ from the Materials Project, solid MgSnAs₂ from the Materials Project, solid Mg₃As₂ from the Materials Project and solid MgAs₄ from the Materials Project.", "In that growth, with the Fermi level at the valence-band top, the formation energies, in the order in which the donors would pin it, are −0.89 eV for Sn on Mg (2+), −0.49 eV for Si on Mg (2+), 0.06 eV for interstitial Mg (2+), 0.46 eV for As on Mg (3+), 0.19 eV for As on Si (+), 0.41 eV for As on Mg (2+, spin 1/2), 0.24 eV for As on Sn (+), 0.32 eV for Sn on Mg (+, spin 1/2), 1.90 eV for interstitial Si (4+), 1.73 eV for interstitial Si (3+, spin 1/2), 2.42 eV for interstitial Sn (4+), 0.65 eV for Si on Mg (+, spin 1/2), 1.98 eV for interstitial As (3+), 2.03 eV for the As vacancy (3+), 2.04 eV for interstitial Sn (3+, spin 1/2), 0.69 eV for As on Mg (+), 2.37 eV for Mg on As (3+), 4.11 eV for Mg on As (5+), 3.30 eV for Mg on As (4+, spin 1/2), 1.80 eV for interstitial Si (2+), 1.81 eV for interstitial Sn (2+), 1.86 eV for the As vacancy (2+, spin 1/2), 2.12 eV for interstitial As (2+, spin 1/2), 2.34 eV for Mg on As (2+, spin 1/2), 9.81 eV for the SiAs₄ vacancy (8+), 8.91 eV for the SiAs₄ vacancy (7+, spin 1/2), 1.69 eV for the As vacancy (+), 1.72 eV for interstitial As (+), 2.60 eV for Mg on As (+), 2.81 eV for interstitial Sn (+, spin 1/2) and 2.82 eV for interstitial Si (+, spin 1/2). Where a defect costs more at a greater charge, by these energies it never takes that charge with the Fermi level in the gap. Sn on Mg (2+) has 4 As at 2.65 Å, where Mg had 4 As at 2.59 Å.", "n-type limit: 0.25 eV, counted from the conduction-band bottom into the gap. With the Fermi level there, Mg on Sn (2−) costs nothing. By HSE06's edges that is too near the edge to tell whether n-type doping is hindered. This is with chemical potentials, counted from the elements at 0 K, of −1.33 eV for Mg, −0.11 eV for Sn, −0.14 eV for Si and −0.09 eV for As, in equilibrium with solid MgSiAs₂ from the Materials Project, solid MgSnAs₂ from the Materials Project, solid SiAs (structure by analogy) and solid SiAs₂ from the Materials Project. The limit depends on how stable solid SiAs really is, for which only a predicted structure was used.", "In that growth, with the Fermi level at the conduction-band bottom, the formation energies, in the order in which the acceptors would pin it, are −0.51 eV for Mg on Sn (2−), −0.29 eV for Mg on Si (2−), −0.26 eV for the Mg vacancy (2−), 1.48 eV for the Si vacancy (4−), 1.48 eV for the Sn vacancy (4−), 1.47 eV for the Si vacancy (3−, spin 1/2), 1.54 eV for the Sn vacancy (3−, spin 1/2), 2.35 eV for the As vacancy (3−), 1.66 eV for interstitial As (2−, spin 1/2), 0.86 eV for Mg on Sn (−, spin 1/2), 2.68 eV for interstitial As (3−), 0.91 eV for Si on As (−), 1.02 eV for the Mg vacancy (−, spin 1/2), 1.04 eV for Mg on Si (−, spin 1/2), 1.05 eV for Sn on As (−), 3.72 eV for Mg on As (3−), 1.44 eV for interstitial As (−), 1.61 eV for the As vacancy (−), 3.73 eV for Mg on As (2−, spin 1/2) and 3.92 eV for Mg on As (−). Where a defect costs more at a greater charge, by these energies it never takes that charge with the Fermi level in the gap. For interstitial As (4−) and Sn on Si (2−) there is only a rough estimate from PBEsol, by which each would pin the Fermi level later. Mg on Sn (2−) has 4 As at 2.56 Å, where Sn had 4 As at 2.61 Å.", "The As vacancy (2−) and the As vacancy (4−) are left out, since each doesn't hold that charge here, and gives electrons to the conduction band or to distant atoms. Whether a defect holds a charge was tested only in PBEsol or r²SCAN, so a state that is left out might be held with the Fermi level between r²SCAN's band edge and HSE06's. A hole or an electron in a wide orbital that is made of a band's own states is taken to move with that band's edge from r²SCAN to HSE06. The formation energies above include that change, which is 0.19 eV for the SiAs₄ vacancy (7+, spin 1/2), 0.23 eV for the As vacancy (3−), 0.19 eV for the Mg vacancy (−, spin 1/2), 0.19 eV for Mg on Si (−, spin 1/2) and 0.19 eV for Mg on Sn (−, spin 1/2)."]}, "run_times": {"this_property": ["Our DFT code, r²SCAN single point, 2 runs (8 atoms): 8 s (4×4×4 k-mesh) and 13 s (200 k-points) on 4 vCPUs (AMD EPYC).", "Our DFT code, r²SCAN single point with band energies, 2 runs (8 atoms, 4×4×4 k-mesh): 10 s (bands at 18 k-points) and 19 s (bands at 62 k-points) on 4 vCPUs (AMD EPYC).", "Our DFT code, HSE06 single point with band energies (8 atoms, 4×4×4 k-mesh, bands at 3 k-points): 59 s on 16 vCPUs (AMD EPYC).", "Our DFT code, r²SCAN single point with band energies (8 atoms, 5×5×5 k-mesh, bands at 4 k-points): 9 s on 4 vCPUs (AMD EPYC).", "Our DFT code, r²SCAN DFPT Γ-point phonons, permittivity and Born charges with their ground state (8 atoms, 75 k-points, 7×7×7 k-mesh for the density and further k-points of its own for the field's response): 69 s on 16 vCPUs (AMD EPYC).", "pydefect, finite-size charge corrections, 141 runs: 2 to 3 s each on 4 vCPUs (AMD EPYC), summing to 5.2 min.", "Its runs, timed or not, include those on the perfect crystal, and any on an element, but not those behind its hull of competing phases."]}}